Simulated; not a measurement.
{"series": "Exchange of Me in InMe2Cl with a co-reactant, in the gas", "what_changes": "the co-reactant", "about": "These values are gathered from the members' own records, and the series may have further members that aren't given here. A pair of members is compared in the methods that have both. The methods disagree on it if two put it in opposite orders, each by more than any stated margin, and it's otherwise too close to tell if one is within that margin. Signs are counted likewise. A percentage is null where the mean size is within the margin. Agreement between methods doesn't show that they're right.", "quantities": [{"quantity": "the reaction's enthalpy at 298 K, in kJ/mol", "methods_and_checks": ["Single points, in Gaussian bases, on PBE0-D3(BJ) structures, with shared vibrational and spin–orbit terms. CCSD(T) is in a triple-zeta basis, with MP2's correction to quadruple zeta. A member may never have been made. The check that follows covers only the members that are marked as within it. On 30 measured exchange enthalpies (nearly all the mean, per ligand, of replacing all of a centre's halides, methyls or hydrides with HF or water), ωB97M-V is off by a mean of 5 kJ/mol (11%), and passes the marks that were set beforehand."], "members": [{"member": "HF, which leaves F on the centre and gives H–Me", "ωB97M-V": -81.3, "PBE0-D3(BJ)": -76.3, "r²SCAN-D4": -90.6, "ωB97M(2)": -82.9, "CCSD(T)": -75.2}, {"member": "NH3, which leaves NH2 on the centre and gives H–Me", "ωB97M-V": -29.8, "PBE0-D3(BJ)": -27.4, "r²SCAN-D4": -33.0, "ωB97M(2)": -32.7, "CCSD(T)": -31.4}, {"member": "H2O, which leaves OH on the centre and gives H–Me", "ωB97M-V": -49.6, "PBE0-D3(BJ)": -46.4, "r²SCAN-D4": -57.8, "ωB97M(2)": -53.7, "CCSD(T)": -49.4}], "agreement": {"margin": 4.0, "all methods": {"on_each_member's_sign": {"agree": 3, "disagree": 0}, "on_each_pair's_order": {"agree": 3, "disagree": 0}}, "PBE0-D3(BJ) against ωB97M-V": {"on_each_member's_sign": {"agree": 3, "disagree": 0}, "on_each_pair's_order": {"agree": 3, "disagree": 0}, "mean_difference": 3.53, "mean_absolute_difference_as_percent_of_the_mean_size": 6.6, "mean_absolute_difference_in_changes_between_members_as_percent_of_their_mean_size": 5.0}, "r²SCAN-D4 against ωB97M-V": {"on_each_member's_sign": {"agree": 3, "disagree": 0}, "on_each_pair's_order": {"agree": 3, "disagree": 0}, "mean_difference": -6.9, "mean_absolute_difference_as_percent_of_the_mean_size": 12.9, "mean_absolute_difference_in_changes_between_members_as_percent_of_their_mean_size": 11.8}, "ωB97M(2) against ωB97M-V": {"on_each_member's_sign": {"agree": 3, "disagree": 0}, "on_each_pair's_order": {"agree": 3, "disagree": 0}, "mean_difference": -2.87, "mean_absolute_difference_as_percent_of_the_mean_size": 5.4, "mean_absolute_difference_in_changes_between_members_as_percent_of_their_mean_size": 4.9}, "CCSD(T) against ωB97M-V": {"on_each_member's_sign": {"agree": 3, "disagree": 0}, "on_each_pair's_order": {"agree": 3, "disagree": 0}, "mean_difference": 1.57, "mean_absolute_difference_as_percent_of_the_mean_size": 4.9, "mean_absolute_difference_in_changes_between_members_as_percent_of_their_mean_size": 15.0}}}, {"quantity": "the saddle point's enthalpy over the separate reactants at 298 K, in kJ/mol", "methods_and_checks": ["Single points, in Gaussian bases, on PBE0-D3(BJ) structures, with shared vibrational and spin–orbit terms. CCSD(T) is in a triple-zeta basis, with MP2's correction to quadruple zeta. A member may never have been made. The check that follows covers only the members that are marked as within it. A check on 9 measured activation energies (of β-hydride elimination from alkyls of B, Al and Ga, and of the decay of SiH4, Si2H6 and GeH4) missed its marks, as only 5 gave a saddle in PBE0. With ωB97M-V added for such saddles, 9 of the same cases give one, and ωB97M-V is off by a mean of 10 kJ/mol (6.3%), and most on Si2H6, whose saddle lies under its products. Its changes between like molecules are 83% off, and too few are clear for a verdict. Any complex of the two reactants isn't calculated here. Where a Lewis acid meets a base such as NH3 or H2O, the barrier from their complex can be higher by 100 kJ/mol or more."], "members": [{"member": "HF, which leaves F on the centre and gives H–Me", "ωB97M-V": 27.1, "PBE0-D3(BJ)": 22.8, "r²SCAN-D4": 7.9, "ωB97M(2)": 30.8, "CCSD(T)": 37.6}, {"member": "NH3, which leaves NH2 on the centre and gives H–Me", "ωB97M-V": 86.2, "PBE0-D3(BJ)": 75.7, "r²SCAN-D4": 67.5, "ωB97M(2)": 87.1, "CCSD(T)": 88.5}, {"member": "H2O, which leaves OH on the centre and gives H–Me", "ωB97M-V": 58.7, "PBE0-D3(BJ)": 52.1, "r²SCAN-D4": 38.9, "ωB97M(2)": 59.7, "CCSD(T)": 63.7}], "agreement": {"margin": 4.0, "all methods": {"on_each_member's_sign": {"agree": 3, "disagree": 0}, "on_each_pair's_order": {"agree": 3, "disagree": 0}}, "PBE0-D3(BJ) against ωB97M-V": {"on_each_member's_sign": {"agree": 3, "disagree": 0}, "on_each_pair's_order": {"agree": 3, "disagree": 0}, "mean_difference": -7.13, "mean_absolute_difference_as_percent_of_the_mean_size": 12.4, "mean_absolute_difference_in_changes_between_members_as_percent_of_their_mean_size": 10.5}, "r²SCAN-D4 against ωB97M-V": {"on_each_member's_sign": {"agree": 3, "disagree": 0}, "on_each_pair's_order": {"agree": 3, "disagree": 0}, "mean_difference": -19.2, "mean_absolute_difference_as_percent_of_the_mean_size": 33.5, "mean_absolute_difference_in_changes_between_members_as_percent_of_their_mean_size": 1.9}, "ωB97M(2) against ωB97M-V": {"on_each_member's_sign": {"agree": 3, "disagree": 0}, "on_each_pair's_order": {"agree": 3, "disagree": 0}, "mean_difference": 1.87, "mean_absolute_difference_as_percent_of_the_mean_size": 3.3, "mean_absolute_difference_in_changes_between_members_as_percent_of_their_mean_size": 4.7}, "CCSD(T) against ωB97M-V": {"on_each_member's_sign": {"agree": 3, "disagree": 0}, "on_each_pair's_order": {"agree": 3, "disagree": 0}, "mean_difference": 5.93, "mean_absolute_difference_as_percent_of_the_mean_size": 10.3, "mean_absolute_difference_in_changes_between_members_as_percent_of_their_mean_size": 13.9}}}]}